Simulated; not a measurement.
{"property": "binding energies and charge levels of a defect pair", "host": "4H-SiC", "formula": "SiC", "space_group": "P6_3mc", "defect": "B on a site of Si next to an interstitial O", "symbol": "B_Si–O_i", "method": "The defects' values and the gaps are calculated by DFT, and not measured. The main ones are the hybrid HSE06's, with r²SCAN's beside them where those were obtained. The program is the DFT code, a plane-wave PAW code, at 420 eV, with one mean-value k-point in each supercell. In every functional the cell is held at r²SCAN's lattice, and the host's sites and the distances between them are r²SCAN's. At each charge r²SCAN relaxed many starts in the small cell (sites, bonds made or broken, spins and random moves), and the best of those in the main cell. HSE06 then relaxed the best few at the charges that might be stable, with further starts where a carrier might settle on one atom. In the main cell the lowest states' energies add r²SCAN's change from that k-point to a 2×2×2 mesh. Charged cells have Kumagai and Oba's correction (Phys. Rev. B 89, 195205), by our own code, with the static permittivity. Band edges are the perfect crystal's in the same functional, a hybrid's from a coarse mesh plus r²SCAN's change to a fine one, and they aren't shifted to the measured gap. As a check of the size, r²SCAN's lowest structures were relaxed again in the large cell. There is no spin–orbit coupling, dispersion term or vibrational energy. Each run's spin is collinear and fixed. Open shells with no net spin were tried only on dangling bonds in a covalent crystal, or where some moments had turned over by themselves. Holes on separate anions were mostly tried only with parallel spins, so their net spin is undecided.", "known_error": "Against 60 measured levels of pairs, most of them in Si and none a deep one in an oxide, this method's HSE06 missed by 0.09 eV on average and by at most 0.42, so close levels or spins may be in the wrong order, and 14 of the 60 came out metastable or at or beyond a band's edge. Against 18 measured binding energies HSE06 missed by 0.21 eV on average and by at most 0.74, nearly always binding too strongly. Other functionals' values weren't checked against measurements. Levels in wide-gap oxides and nitrides are probably less sure, since they move with the share of exact exchange. The large cell moved about 95% of r²SCAN's levels and bindings by 0.09 eV or less, though it tends to move a layered host's further. Searching 61 defects again, with three times the random moves, found a lower state in HSE06 for 5 of them, by 0.2 to 0.5 eV, and at 7 of 183 stable charges.", "definitions": "The two parts are nearest neighbours of their kinds of site, and an interstitial lies beside its partner or on an atom beside it. A binding energy is the separate parts' energy less the pair's, so it's positive where they attract. At a fixed charge the parts share it in the cheapest way that their counted states allow, which may leave a hole (h⁺) or an electron (e⁻) to the crystal. At a given Fermi level each has its own stable charge, and electrons come and go at that level. A neutral defect is the lowest of its neutral state and its charged ones with their carriers given to the crystal, at the band's edge or self-trapped. Each charge has the lowest sites, shape and spin that were found for it, so a level may join states on unlike sites. Levels are thermodynamic. Stable charges, structures and unlabelled values are HSE06's. A level at or just beyond an edge is of a localised state, and may lie inside the real gap, above all where HSE06's is too narrow. Another functional's values are for the same charges, from its own valence band, and may lie outside its own gap. They're left out where no such state was obtained in it, or its lowest isn't counted. A state isn't counted if a carrier has over 30% of its weight spread on the far half of the atoms, so shallow, hydrogen-like levels are missing, and such a donor or acceptor shows as charged across the gap. Nor is one in which the host breaks down at an extreme charge, by joining its anions with more holes than the parts bring or by further atoms leaving their sites, though most that have a milder charge's shape do count, as do most pairs with v_O at +2. Such states weren't searched in full. A state's energy is its cell's less the perfect cell's, with its electrons exchanged at the valence band's top and no reservoir for its atoms. Its nearest atoms are in Å from its middle. An atom's moment is the spin in its share of the cell, which can be a neighbour's dangling bond's. A small v is a vacancy.", "notes_with_values_in_HSE06_unless_they_name_another_method": ["Some of these results are doubtful; see the notes after them."], "band_gap_eV": {"HSE06": 3.14, "r2SCAN": 2.6}, "binding_energies": {"at_fixed_charge": [{"reaction": "B_Si(0) + O_i(+1) → B_Si–O_i(+1)", "binding_eV": {"HSE06": 2.27}}, {"reaction": "B_Si(-1) + O_i(+1) → B_Si–O_i(0)", "binding_eV": {"HSE06": 1.79, "r2SCAN": 1.82, "r2SCAN_in_the_large_cell": 1.79}}, {"reaction": "B_Si(-1) + O_i(0) → B_Si–O_i(-1)", "binding_eV": {"HSE06": 1.15, "r2SCAN": 1.13, "r2SCAN_in_the_large_cell": 1.12}}], "by_fermi_level_in_HSE06": [{"fermi_level": "the valence band's top", "reaction": "B_Si(0) + O_i(+1) → B_Si–O_i(+1)", "binding_eV": {"HSE06": 2.27}}, {"fermi_level": "mid-gap", "reaction": "B_Si(-1) + O_i(0) → B_Si–O_i(-1)", "binding_eV": {"HSE06": 1.15}}, {"fermi_level": "the conduction band's bottom", "reaction": "B_Si(-1) + O_i(-2) → B_Si–O_i(-1) + 2 e⁻", "binding_eV": {"HSE06": -0.14}}], "between_neutral_defects_in_HSE06": {"binding_eV": {"HSE06": 1.87}, "with_their_carriers_in_the_crystal": []}}, "stable_charges_in_HSE06": [1, 0, -1], "charge_transition_levels": [{"transition": "(+1/0)", "above_valence_band_eV": {"HSE06": 0.78, "r2SCAN": 0.28, "r2SCAN_in_the_large_cell": 0.28}, "below_conduction_band_in_HSE06_eV": 2.36}, {"transition": "(0/-1)", "above_valence_band_eV": {"HSE06": 1.01, "r2SCAN": 0.75, "r2SCAN_in_the_large_cell": 0.76}, "below_conduction_band_in_HSE06_eV": 2.13}], "parts_alone": {"B_Si": {"stable_charges_in_HSE06": [0, -1], "charge_transition_levels": [{"transition": "(0/-1)", "above_valence_band_eV": {"HSE06": 0.29}, "below_conduction_band_in_HSE06_eV": 2.85}], "levels_at_or_just_beyond_an_edge_in_HSE06": [{"transition": "(+1/0)", "above_valence_band_eV": {"HSE06": -0.08}, "below_conduction_band_in_HSE06_eV": 3.22}]}, "O_i": {"stable_charges_in_HSE06": [1, 0, -2], "charge_transition_levels": [{"transition": "(+1/0)", "above_valence_band_eV": {"HSE06": 0.37, "r2SCAN": 0.06, "r2SCAN_in_the_large_cell": 0.1}, "below_conduction_band_in_HSE06_eV": 2.77}, {"transition": "(0/-2)", "above_valence_band_eV": {"HSE06": 2.49, "r2SCAN": 2.01, "r2SCAN_in_the_large_cell": 2.01}, "below_conduction_band_in_HSE06_eV": 0.65}], "levels_of_metastable_charges_between": [{"transition": "(-1/-2)", "above_valence_band_eV": {"HSE06": 1.64, "r2SCAN": 1.19}, "below_conduction_band_in_HSE06_eV": 1.5}]}}, "states": [{"method": "HSE06, with r²SCAN's change to the finer mesh in its energy", "charge": 2, "stable_for_fermi_levels_eV": null, "net_spin_μB": 1, "structure": "One O lies 0.63 Å from a 4-fold site of C, with 1 C at 1.32 Å and 2 Si at 1.86 to 1.87 Å. One B lies 0.58 Å from a 4-fold site of Si, with 3 C at 1.55 to 1.59 Å. Those two atoms are 2.47 Å apart. Of the host's other atoms, these have drawn apart: Si–C from 1.89 to 2.66 Å and Si–C from 1.89 to 2.66 Å. Its largest moments, in μB, are 0.62 on C.", "energy_eV": {"HSE06": -81.539}, "of_which_Kumagai_Oba_correction_eV": 0.644}, {"method": "HSE06, with r²SCAN's change to the finer mesh in its energy", "charge": 1, "stable_for_fermi_levels_eV": [0.0, 0.78], "net_spin_μB": 0, "structure": "One O lies 0.79 Å from a 4-fold site of Si, with 1 B at 1.41 Å and 2 C at 1.58 Å. One B lies 0.62 Å from a 4-fold site of Si, with 1 O at 1.41 Å and 2 C at 1.56 Å. Those two atoms are 1.41 Å apart.", "energy_eV": {"HSE06": -82.8}, "of_which_Kumagai_Oba_correction_eV": 0.163, "nearest_atoms": ["O 0.00 0.59 -0.39", "B 0.00 -0.59 0.39", "C 0.00 -0.24 1.91", "C 0.00 -1.88 -0.49", "C -1.50 0.96 -0.73", "C 1.50 0.96 -0.72", "Si 0.00 -1.96 2.61", "Si -1.54 2.68 0.02", "Si 1.55 2.68 0.02"], "next_state_found": {"method": "HSE06, with r²SCAN's change to the finer mesh in its energy", "higher_by_eV": {"HSE06": 0.04}, "net_spin_μB": 0, "structure": "One O lies 0.77 Å from a 4-fold site of Si, with 1 B at 1.41 Å and 2 C at 1.56 Å. One B lies 0.65 Å from a 4-fold site of Si, with 1 O at 1.41 Å and 2 C at 1.56 Å. Those two atoms are 1.41 Å apart."}}, {"method": "HSE06, with r²SCAN's change to the finer mesh in its energy", "charge": 0, "stable_for_fermi_levels_eV": [0.78, 1.01], "net_spin_μB": 1, "structure": "One O lies 0.90 Å from a 4-fold site of Si, with 1 B at 1.37 Å and 1 C at 1.43 Å. One B lies 0.51 Å from a 4-fold site of Si, with 1 O at 1.37 Å and 2 C at 1.59 Å. Those two atoms are 1.37 Å apart. Its largest moments, in μB, are 0.67 on C.", "energy_eV": {"HSE06": -82.023}, "of_which_Kumagai_Oba_correction_eV": 0, "nearest_atoms": ["O -0.55 -0.34 0.24", "B 0.55 0.34 -0.24", "C -1.57 -0.87 -0.61", "C 1.76 -0.63 -0.57", "C 0.29 1.87 -0.57", "C 0.25 0.18 2.32", "Si -1.42 -2.60 0.07", "Si -2.99 0.13 0.07", "Si -1.34 -0.74 2.60"], "next_state_found": {"method": "HSE06, with r²SCAN's change to the finer mesh in its energy", "higher_by_eV": {"HSE06": 0.06}, "net_spin_μB": 1, "structure": "One O lies 0.90 Å from a 4-fold site of Si, with 1 B at 1.37 Å and 1 C at 1.43 Å. One B lies 0.51 Å from a 4-fold site of Si, with 1 O at 1.37 Å and 2 C at 1.59 Å. Those two atoms are 1.37 Å apart. Its largest moments, in μB, are 0.67 on C."}}, {"method": "HSE06, with r²SCAN's change to the finer mesh in its energy", "charge": -1, "stable_for_fermi_levels_eV": [1.01, 3.14], "net_spin_μB": 0, "structure": "One O lies between the sites, with 1 C at 1.40 Å and 1 B at 1.43 Å. One B lies 0.39 Å from a 4-fold site of Si, with 1 O at 1.43 Å and 3 C at 1.73 to 1.74 Å. Those two atoms are 1.43 Å apart.", "energy_eV": {"HSE06": -81.012}, "of_which_Kumagai_Oba_correction_eV": 0.177, "nearest_atoms": ["O 0.62 0.36 0.01", "B -0.62 -0.36 -0.01", "C 1.51 0.87 -0.95", "C -1.84 0.61 -0.76", "C -0.39 -1.89 -0.76", "C -0.53 -0.31 1.73", "Si 1.10 0.64 2.14", "Si 2.89 -0.16 -0.24", "Si 1.31 2.58 -0.24"], "next_state_found": {"method": "HSE06, with r²SCAN's change to the finer mesh in its energy", "higher_by_eV": {"HSE06": 0.05}, "net_spin_μB": 0, "structure": "One B lies 0.35 Å from a 4-fold site of Si, with 1 O at 1.42 Å and 3 C at 1.73 to 1.74 Å. One O lies between the sites, with 1 C at 1.40 Å, 1 B at 1.42 Å and 1 Si at 2.01 Å. Those two atoms are 1.42 Å apart."}}, {"method": "HSE06, with r²SCAN's change to the finer mesh in its energy", "charge": -3, "stable_for_fermi_levels_eV": null, "net_spin_μB": 0, "structure": "One B lies on a 4-fold site of Si, with 4 C at 1.76 to 1.78 Å. One O lies between the sites, with 3 Si at 1.70 to 1.71 Å. Those two atoms are 2.73 Å apart.", "energy_eV": {"HSE06": -73.669}, "of_which_Kumagai_Oba_correction_eV": 1.511}], "search": {"charges_tried": [-3, -2, -1, 0, 1, 2, 3], "r2SCAN_relaxations_in_the_small_cell": 465, "r2SCAN_relaxations_in_the_main_cell": 52, "HSE06_relaxations": 17}, "host_crystal": {"lattice": "relaxed in r²SCAN", "primitive_cell_Å": ["3.0775 0.0000 0.0000", "-1.5388 2.6652 0.0000", "0.0000 0.0000 10.0765"], "atoms_Å": ["Si 0.0000 0.0000 10.0762", "Si 0.0000 0.0000 5.0380", "Si 0.0000 1.7768 2.5194", "Si 1.5388 0.8884 7.5577", "C 0.0000 0.0000 1.8885", "C 0.0000 0.0000 6.9268", "C 0.0000 1.7768 4.4143", "C 1.5388 0.8884 9.4526"], "static_permittivity_in_r2SCAN_xx_yy_zz": [9.7, 9.7, 10.4], "supercells": {"small": {"atoms": 96, "nearest_image_Å": 10.7}, "main": {"atoms": 160, "nearest_image_Å": 12.3, "matrix": [[0, 4, 0], [2, -1, -1], [-5, -2, 0]], "k_point": [0.188, 0.145, 0.25]}, "large": {"atoms": 320, "nearest_image_Å": 15.9}}}, "notes_on_the_results": {"notes_with_values_in_HSE06_unless_they_name_another_method": ["B_Si–O_i(+1) is metastable: in r²SCAN the same atoms are 0.47 eV lower as another defect, which isn't counted and wasn't itself searched. There: One C lies 0.94 Å from a 4-fold site of Si, with 1 C at 1.44 Å and 1 B at 1.47 Å. One O lies 0.51 Å from a 4-fold site of C, with 3 Si at 1.75 to 1.94 Å. One B lies 0.56 Å from a 4-fold site of Si, with 3 C at 1.47 to 1.62 Å.", "In r²SCAN, at some Fermi levels, the atoms of B_Si–O_i are lower as another defect of charge +3, which isn't counted. There: One O lies 0.30 Å from a 4-fold site of C, with 3 Si at 1.85 to 1.87 Å. One B lies 0.64 Å from a 4-fold site of Si, with 3 C at 1.45 to 1.57 Å. One C lies 0.92 Å from a 4-fold site of C, with 1 C at 1.26 Å and 1 B at 1.45 Å."]}, "run_times": ["search of many r²SCAN relaxations, four at a time, in the small cell, 12 runs (96 to 97 atoms): 654 to 1,273 s each on 16 vCPUs (AMD EPYC).", "r²SCAN relaxation, in the main cell, 53 runs: 28 to 238 s each on 8 vCPUs (AMD EPYC, Intel Xeon).", "HSE06 band edges, in the primitive cell (8 atoms): 8 s on 32 vCPUs (AMD EPYC).", "r²SCAN band edges, in the primitive cell, 2 runs (8 atoms): 6 to 10 s each on 32 vCPUs (AMD EPYC).", "HSE06 relaxation, in the main cell, 18 runs: 5 to 14 s each on one H100.", "r²SCAN single point, in the main cell on 2×2×2 k-points, 26 runs: 31 to 84 s each on 16 vCPUs (AMD EPYC).", "r²SCAN single point, in the main cell, 11 runs: 21 to 46 s each on 8 vCPUs (AMD EPYC).", "r²SCAN relaxation, in the large cell: 31 s on 32 vCPUs (AMD EPYC).", "r²SCAN relaxation, in the large cell, 3 runs: 4 to 6 s each on one H100."]}